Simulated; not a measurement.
{"formula": "MnAu2Zn2", "space_group": "C2/m", "property": "magnetocrystalline anisotropy and orbital moments", "method": {"name": "r²SCAN with spin–orbit coupling, in the projected form, by second variation, summed by tetrahedra", "program": "dft", "known_error": "On 20 ferromagnetic metals in our tests, given their measured structures and orders, it had the measured easy direction for 16 and the anisotropy constant within a factor of two for 10, but another order can reverse its sign. r²SCAN has no unique form for spins that can tilt. On 60 random magnets with small cells, in the DFT code but with smearing, older PAW data and coarser k-meshes, the spin–orbit part in its multicollinear form, which we trust less, differed from the projected form's by a median of 21%, and had the other sign for 6. In the projected form, second variation came within 10% of self-consistent runs for 56 of the 58 of those that had both."}, "notes": ["With so heavy an element, second variation can be a third off a self-consistent result.", "The anisotropy is for 0 K, and includes the dipolar energy. We haven't tested the orbital moments against measurements.", "The remaining notes are on the crystal's structure and ground state.", "r²SCAN can give a metal moments that are too large, or that the real one lacks, and can choose the wrong order."], "values": {"anisotropy_constant_MJ_per_m3": 0.53, "anisotropy_energy_meV_per_magnetic_atom": 0.26, "easy_axis": "b", "hard_axis": "[103]", "direction_is_clear_of_the_k_point_error": true, "orbital_moments_μB": {"spins along b": {"Mn": 0.009, "Au": 0.017}, "spins along [1 0 0.45]": {"Mn": 0.002, "Au": 0.023}}}, "structure": {"cell": {"a": 9.061, "b": 3.875, "c": 6.163, "beta": 133.81}, "sites": [["Mn", "2a", 0, 0, 0], ["Au", "4i", 0.2124, 0, 0.6336], ["Zn", "4i", 0.4132, 0, 0.2169]], "relaxed_in": "r²SCAN", "starting_structure": "a calculated one from the Alexandria database"}, "ground_state": {"method": "r²SCAN", "program": "dft", "energy_above_hull_meV_per_atom": 22, "magnetic_order": "antiferromagnetic"}, "notes_on_the_results": {"notes": ["In the calculated order, spins are parallel out to 4.86 Å, and opposed in all of the Mn–Mn pairs at 4.93 Å and in all at 6.16 Å. The real crystal's pattern can be another.", "Spin–orbit coupling is added to the collinear state by second variation. In r²SCAN the spin moments within atomic spheres are Mn ±4.12, Au ±0.04 μB.", "The easiest direction is b. Spins along [1 0 0.45] cost 0.256 meV per magnetic atom more, and along [103], the hardest, 1.239. The barrier between the first two is K = 0.53 MJ/m³, to within about 0.05 from the k-points and how they are summed.", "In meV per magnetic atom, the energy along [1 0 0.45] less that along b is made of +0.173 from spin–orbit coupling in second variation with smearing, −0.007 from removing the smearing and +0.089 from the dipolar fields between the atoms (without a sample's shape). Half the change in each element's spin–orbit energy is Mn +0.002, Au +0.246, Zn −0.035. That splits what two elements cause together equally between them, and would add up to the first part if second order were exact.", "Orbital moments are means over a site's atoms, projected on orthogonalised (Löwdin) atomic orbitals, in second variation, and positive where parallel to the atom's spin.", "The dipolar part is summed over the spin density of the run without spin–orbit coupling. It leaves out each atom's field on itself, taking an atom to be all the points that lie nearest to it. With touching spheres as the atoms, it would be +0.087 meV per magnetic atom, in place of +0.089.", "In its projected form, r²SCAN sees the spin density only along the direction that is being tested, so a tilt of the spins away from that direction has no exchange field.", "The finest k-mesh has 6,480 points. The directions' energies are summed on it by tetrahedra, which have no smearing but converge more slowly with the k-mesh. The density, the spin and orbital moments and the elements' shares have a Gaussian smearing of 0.1 eV. The PAW data and the cutoff, of 528 eV, are the defaults of the DFT code."]}, "run_times": {"this_property": ["r²SCAN single point (10 atoms, 240 k-points, spin-polarised): 10 s on 8 vCPUs (Intel Xeon).", "NumPy and SciPy, dipolar sum over the spin density: 2 s on 8 vCPUs (Intel Xeon).", "r²SCAN single point with force-theorem magnetic anisotropy, continued from the converged state, 2 runs (10 atoms, 240 k-points, spin-polarised): 3.4 min (1,920-point k-mesh for the non-self-consistent bands) and 8.7 min (6,480-point k-mesh for the non-self-consistent bands) on 8 vCPUs (Intel Xeon).", "Together these used 98 vCPU-minutes."]}}